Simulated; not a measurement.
{"formula": "C6H10CuN8O6", "space_group": "P-1", "property": "magnetic ground state among collinear orders", "method": {"name": "r²SCAN+rVV10", "program": "dft", "known_error": "On insulators without a U in our tests, it told rightly whether a magnet has a net moment or is an antiferromagnet in 124 of 135, missed measured ordered moments by 0.4 μB on average, and gave an order to 9 of 22 that really have none. Its competing phases and elements may have used any of our builds. Put on one zero, their energies agreed within 0.13 meV per atom in nine of ten, but about one magnetic run in fifty ended in another state."}, "notes": ["The moments are spins alone, and a site's is that within a sphere whose radius is about 0.4 of its atom's shortest bond.", "A label such as N1 counts that element's sites, in the structure's order.", "Without a U, the gap in r²SCAN+rVV10 of a compound with moments on an open d shell can be several times too narrow."], "caution": "Some of these results are doubtful; see the notes after them.", "values": {"magnetic_order": "ferromagnetic", "kind_of_order_is_decided_in_this_method": false, "net_moment_μB_per_formula_unit": 1.0, "magnetisation_T": 0.042, "site_moments_μB": {"Cu": 0.64, "N1": 0.06, "N2": 0.03}, "list_of_orders": [{"order": "spins opposed in all of the Cu–Cu pairs at 4.87 Å, all at 6.70 Å and all at 9.09 Å", "energy_meV_per_magnetic_atom": -0.1}, {"order": "spins opposed in all of the Cu–Cu pairs at 4.87 Å, all at 6.70 Å and none at 9.09 Å", "energy_meV_per_magnetic_atom": -0.1}, {"order": "spins opposed in all of the Cu–Cu pairs at 4.87 Å, none at 6.70 Å and all at 9.09 Å", "energy_meV_per_magnetic_atom": -0.1}, {"order": "spins opposed in all of the Cu–Cu pairs at 4.87 Å, none at 6.70 Å and none at 9.09 Å", "energy_meV_per_magnetic_atom": -0.1}, {"order": "parallel spins", "energy_meV_per_magnetic_atom": 0}]}, "structure": {"cell": {"a": 4.875, "b": 6.698, "c": 9.088, "alpha": 91.75, "beta": 96.91, "gamma": 109.06}, "sites": [["Cu", "1a", 0, 0, 0], ["C", "2i", 0.1068, 0.3029, 0.5325], ["C", "2i", 0.2033, 0.9287, 0.3096], ["C", "2i", 0.2848, 0.2734, 0.788], ["O", "2i", 0.1433, 0.3738, 0.41], ["O", "2i", 0.4465, 0.0588, 0.2989], ["O", "2i", 0.4905, 0.3298, 0.89], ["N", "2i", 0.0204, 0.1305, 0.8037], ["N", "2i", 0.0412, 0.7401, 0.9092], ["N", "2i", 0.1533, 0.8389, 0.4436], ["N", "2i", 0.3203, 0.3574, 0.6515], ["H", "2i", 0.0726, 0.7476, 0.8006], ["H", "2i", 0.1444, 0.3856, 0.0856], ["H", "2i", 0.2153, 0.713, 0.9686], ["H", "2i", 0.3158, 0.8805, 0.5351], ["H", "2i", 0.5212, 0.4635, 0.6367]], "relaxed_in": "r²SCAN+rVV10", "starting_structure": "a measured one from the Crystallography Open Database"}, "ground_state": {"method": "r²SCAN+rVV10", "program": "dft", "energy_above_hull_meV_per_atom": 8}, "notes_on_the_results": {"notes": ["By their coarse meshes of k-points, the list's energies can be several meV off.", "The lowest orders that were compared lie within 1 meV per magnetic atom of each other, so in this method the crystal would order only below about 10 K, if at all, unless other pairs of spins couple more strongly.", "Its volume ends 6% smaller than in the measured structure from which it began. The calculation leaves out thermal and zero-point expansion.", "The magnetic order is undecided, since the lowest states are too close to rank with confidence. One of them has opposed spins and no net moment, and the values are for another.", "No state is clearly lower than this one, of those found from nine collinear starts. The list's distances and energies, per Cu, are from rougher runs with fewer k-points, on the structure relaxed from parallel spins. With the full k-points, and relaxed only where that promised a gain, the best other state lies 0.1 meV per Cu lower. That is so slight that parallel spins are shown by convention. The gap depends on the order: in r²SCAN+rVV10 and on the same k-points, another state, with opposed spins and no net moment, has a gap that is 0.07 eV wider. The list leaves out further states, from 0.0 up."]}}